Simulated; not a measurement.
{"formula": "ZrV2Mo", "space_group": "Immm", "property": "electric field gradients and quadrupole couplings", "method": {"name": "r²SCAN", "program": "dft", "known_error": "In our tests on 74 crystals, none a known magnet or with a U, 83 quadrupole couplings lay typically 10% from the measured ones, but small ones can be far off, and in four salts with nearly degenerate d orbitals Fe's Mössbauer splittings were mostly 1.6 to 3 times too large."}, "notes": ["The gradients are for atoms at rest. Vzz is the tensor's principal value of largest size. A coupling is the size of eQVzz/h, for the isotope's tabulated quadrupole moment Q (Stone, IAEA, INDC(NDS)-0833, 2021).", "The gradients are those of the magnetic state, whose order, uneven filling of the orbitals or slight distortion can give a site a gradient or an asymmetry that the structure's symmetry forbids. Where it makes a site's atoms differ, the largest is given. An NQR line leaves out the hyperfine field of that order, which would split it.", "The remaining notes are on the crystal's structure and ground state.", "r²SCAN can give a metal moments that are too large, or that the real one lacks, and can choose the wrong order."], "caution": "Some of these results are doubtful; see the notes after them.", "values": {"sites": {"Zr": {"Vzz_1e21_V_per_m2": -5.59, "asymmetry": 0.02, "isotope": "91Zr", "quadrupole_coupling_size_MHz": 23.8, "highest_NQR_line_MHz": 7.14}, "V": {"Vzz_1e21_V_per_m2": 0.47, "asymmetry": 0.25, "Vzz_axis": "along a", "isotope": "51V", "quadrupole_coupling_size_MHz": 0.591, "highest_NQR_line_MHz": 0.126}, "Mo": {"Vzz_1e21_V_per_m2": -3.96, "asymmetry": 0.27, "isotope": "95Mo", "quadrupole_coupling_size_MHz": 2.11, "highest_NQR_line_MHz": 0.623}}}, "structure": {"cell": {"a": 3.217, "b": 4.672, "c": 8.894}, "sites": [["Zr", "2a", 0, 0, 0], ["V", "4j", 0.5, 0, 0.272], ["Mo", "2c", 0.5, 0.5, 0]], "relaxed_in": "r²SCAN", "starting_structure": "a guess, made by putting other elements into a structure that a learned potential had relaxed, and scaling its cell"}, "ground_state": {"method": "r²SCAN", "program": "dft", "energy_above_hull_meV_per_atom": 171, "magnetic_order": "antiferromagnetic"}, "notes_on_the_results": {"notes": ["At V, a coarser mesh of k-points changes the gradient by 6%.", "By Löwdin's projections, V's d orbitals hold 3.87 electrons, and dxy + dx²−y² − (dxz + dyz)/2 − dz² is +0.02, with z along the axis of Vzz. These counts move charge from anions to cations, so they compare only between sites with like neighbours, and to about 0.03 electron. A positive imbalance makes Vzz more positive, but uneven p orbitals, which aren't counted, often outweigh it.", "At Zr and Mo, a coarser mesh of k-points may change the gradient by up to a quarter, or by 0.04 × 10²¹ V/m² where it is small."]}, "run_times": {"this_property": ["r²SCAN single point with electric field gradients, 2 runs (8 atoms, spin-polarised): 33 s (1,400 k-points) and 68 s (2,964 k-points) on 16 vCPUs (AMD EPYC).", "r²SCAN single point (8 atoms, 1,568 k-points, spin-polarised): 46 s on 16 vCPUs (AMD EPYC).", "Together these used 39 vCPU-minutes."]}}